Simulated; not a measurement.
{"formula": "K5OsO6", "space_group": "C2/m", "property": "band gap", "method": {"name": "HSE06, without phonons or spin–orbit coupling", "program": "dft", "known_error": "In our one test on a magnet of a 4d or 5d metal HSE06's gap was about 2 eV wider than the measured one, and in 44 magnetic insulators of 3d metals it missed by 0.7 eV on average."}, "notes": ["Whether the gap is direct is judged in the zone of the magnetic cell, which is twice as large as the crystal's primitive cell and folds its bands.", "Spin–orbit coupling, which is left out, may change this gap.", "An atomic sphere holds only a third to three quarters of a 4d or 5d ion's spin.", "The remaining notes are on the crystal's structure and ground state.", "The magnetic orders were compared without spin–orbit coupling, which is strong on Os, and can change which is lowest.", "r²SCAN can choose the wrong magnetic order, or give one to a crystal that really has none."], "caution": "Some of these results are doubtful; see the notes after them.", "structure": {"cell": {"a": 6.333, "b": 10.868, "c": 6.139, "beta": 110.22}, "sites": [["K", "2a", 0, 0, 0], ["K", "4g", 0, 0.33, 0], ["K", "4h", 0, 0.1661, 0.5], ["Os", "2d", 0, 0.5, 0.5], ["O", "4i", 0.322, 0, 0.6865], ["O", "8j", 0.1885, 0.3744, 0.6947]], "relaxed_in": "r²SCAN", "starting_structure": "a calculated one, made by putting other elements into a structure from the Materials Project or the Crystallography Open Database and relaxing it with the learned potential PET-OMat"}, "values": {"band_gap_eV": 1.46, "gap_type": "indirect", "least_direct_gap_eV": 1.49, "band_gap_with_spin_orbit_eV": null, "sizes_of_the_largest_moments_within_atomic_spheres_μB": {"Os": 0.42}}, "ground_state": {"method": "r²SCAN", "program": "dft", "energy_above_hull_meV_per_atom": 0, "band_gap_eV": 0.24, "band_gap_with_spin_orbit_eV": 0.24, "magnetic_order": "antiferromagnetic"}, "notes_on_the_results": {"notes": ["HSE06 can hold up moments and open a false gap in a compound of a 4d or 5d metal that is really a metal, as many ruthenates and molybdates are.", "HSE06 with spin–orbit coupling isn't set up here for magnets. The change that the coupling makes in r²SCAN would leave a gap of 1.45 eV, but what it does to this partly filled shell there needn't hold in HSE06."]}, "run_times": {"this_property": ["HSE06 single point with band energies, 2 runs (24 atoms, 24 k-points, spin-polarised): 54 s (bands at 8 k-points) and 76 s (bands at 10 k-points) on 16 vCPUs."]}}